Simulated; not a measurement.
{"formula": "NbCo2B2", "space_group": "P2_1/m", "property": "optical response and colour of a metal", "method": {"name": "r²SCAN", "program": "dft", "known_error": "In our tests on 21 metals, its reflectance near 633 nm missed the measured one by 4 percentage points in the median, but by 19 to 28 in copper, TiN and AuAl₂, and in an earlier test by 38 in VN."}, "notes": ["The spectrum is that of independent particles, without local fields or spin–orbit coupling. The free electrons' damping isn't calculated, but taken as 0.1 eV. The transitions between bands are smeared by 0.1 eV, and their lifetimes, which would smooth peaks and dips, are left out.", "A reflectance is a flat surface's at normal incidence, and the colour is that of its mirror reflection in daylight. They and ε are means over polarisations. The film is free-standing and has that mean ε, and the sunlight is AM1.5G. The sphere is far smaller than the wavelength, and a value for a range is a mean over photon energy.", "The lowest plasmon is taken as the first energy at which ε₁ rises through zero with an ε₂ under 2, or under 5 if that zero is sharp. The strongest peak of energy loss can lie far higher. Over 8 eV ε₁ often grazes zero, so the plasmon can be many eV wide, and another zero could have counted. Its energy hasn't been tested against measurement.", "The remaining notes are on the crystal's structure and ground state.", "r²SCAN puts the magnetic metals Cr, Fe and Co too low in energy beside many of their compounds, so one that has been made can seem unstable, most of all where that element is among its competing phases."], "caution": "The crystal's structure or ground state is in some doubt; see the notes after the results.", "structure": {"cell": {"a": 3.628, "b": 3.272, "c": 8.153, "beta": 95}, "sites": [["Nb", "2e", 0.2075, 0.25, 0.2536], ["Co", "2e", 0.3392, 0.25, 0.904], ["Co", "2e", 0.7502, 0.25, 0.4972], ["B", "2e", 0.2786, 0.25, 0.6498], ["B", "2e", 0.8563, 0.25, 0.9859]], "relaxed_in": "r²SCAN", "starting_structure": "a calculated one from the Alexandria database"}, "values": {"unscreened_plasma_energy_of_free_electrons_eV": 3.12, "least_unscreened_plasma_energy_over_polarisations_eV": 2.65, "polarisation_of_plasmon_and_onset": "in the direction in which the crystal conducts best", "lowest_plasmon_eV": 21.68, "interband_onset_eV": null, "reflectance_percent": {"450 nm": 52, "550 nm": 55, "633 nm": 57, "650 nm": 57}, "permittivity_at_633_nm": {"ε1": 2.4, "ε2": 27}, "interband_ε2": {"0.5 eV": 55, "0.75 eV": 35, "1 eV": 35, "1.25 eV": 43, "1.5 eV": 36, "2 eV": 26, "3 eV": 19, "5 eV": 10}, "colour_CIELAB": {"L*": 79, "a*": 1, "b*": 3, "C*": 3}, "sunlight_absorbed_by_an_opaque_piece_percent": 42, "daylight_through_a_10_nm_film_percent": 19, "width_of_hyperbolic_range_eV": 0.0, "absorption_of_a_small_sphere_in_water_um2_per_um3": {"400 to 700 nm": 11, "700 to 1350 nm": 3.5}, "mean_interband_ε2_from_800_to_2500_nm": 39}, "ground_state": {"method": "r²SCAN", "program": "dft", "energy_above_hull_meV_per_atom": 69, "magnetic_order": "none"}, "notes_on_the_results": {"notes": ["The free electrons' plasma energy is 3.12 eV (3.6 along b, 3.1 at 20° from c and 2.6 at 25° from a). The plasmon is given for light polarised in the direction in which the crystal conducts best. That polarisation's ε₁ first rises through zero at 0.80 eV, but with an ε₂ of 39 that is too damped to count as a plasmon. The lowest zero that is sharp, or has little loss, is the plasmon at 21.68 eV.", "Up to 8 eV, the mean ε₂ of the transitions between bands has a local peak of 45 at 1.3 eV. For light polarised in the direction in which the crystal conducts best, the ε₂ of the transitions between bands is already over 1 at 0.3 eV, the lowest energy that is looked at, so no onset is given. A clear window, in which it stays under 1 just above the plasmon, is looked for only where the plasmon lies under 5 eV.", "At 633 nm, by axis, ε is −3.5 + 28i at 28° from c, 2.4 + 29i at 33° from a and 8.2 + 23i along b. Depending on the polarisation, the reflectance runs from 52 to 60%, a contrast of 8 points.", "The absorption of a small sphere of it in water has no strong, clear peak between 0.5 and 5 eV, but rises to 48 μm² per μm³ by 5 eV. The sphere's plasmon needs ε₁ near −3.5 and a small ε₂.", "From 1.37 eV to 3.58 eV, ε₁ is negative for one polarisation and positive for another, and that is the widest of several such stretches. But to count as hyperbolic it has to be larger in size than ε₂ in both, and no such range is 0.05 eV wide. Within that stretch it comes nearest at 1.57 eV, where ε is −10 + 37i at 26° from c and 7.0 + 25i along b.", "The remaining notes are on the crystal's structure and ground state.", "Another structure of this formula, one from OQMD in space group I4/mmm, lies 53 meV per atom below the crystal."]}, "run_times": {"this_property": ["r²SCAN single point with independent-particle optics (10 atoms, 648 k-points, 324-point k-mesh for the optics, 118 bands, k·p interpolation between the k-points): 29 s on 16 vCPUs (Intel Xeon)."]}}